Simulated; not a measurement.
{"formula": "KSi", "space_group": "P-43n", "property": "vacancy", "of": {"defect": "K vacancy", "site": ["K", "8e", 0.1663, 0.1663, 0.1663], "charge": 0}, "method": {"name": "r²SCAN supercell, relaxed in a fixed cell", "program": "dft", "known_error": "In 25 pure metals the vacancy's energy was 0.3 eV from the measured one on average and up to 1.1 eV off, and five vacancies other than O's in compounds with a gap were 0.2 to 1.1 eV too low; no alloy or metallic compound was checked, and of magnetic compounds only two oxides, whose O vacancies were 0.3 and 0.9 eV too high."}, "notes": ["It is in a supercell of 64 atoms that repeats every 12.6 Å.", "In the compound the chemical potential of K is at most its element's, and wherever it is lower, the vacancy costs less by as much.", "Only the neutral defect was calculated, though in a crystal with a gap a charged one may cost less.", "An element's sites are numbered in the order in which the structure lists them.", "The remaining notes are on the crystal's structure and ground state.", "The gap in r²SCAN is typically 20 to 30% too narrow, by our tests."], "values": {"formation_energy_with_its_atom_put_in_its_element_eV": 1.39, "the_same_with_no_atom_moved_eV": 1.77, "element_as": "bcc K (space group Im-3m)", "change_of_net_moment_muB": 0.9}, "structure": {"cell": {"a": 12.621}, "sites": [["K", "8e", 0.1663, 0.1663, 0.1663], ["K", "24i", 0.0658, 0.1407, 0.6634], ["Si", "8e", 0.4324, 0.4324, 0.4324], ["Si", "24i", 0.0623, 0.4269, 0.6831]], "relaxed_in": "r²SCAN", "starting_structure": "a measured one from the Crystallography Open Database"}, "ground_state": {"method": "r²SCAN", "program": "dft", "energy_above_hull_meV_per_atom": 0, "magnetic_order": "none"}, "notes_on_the_results": {"notes": ["Of the sites that DFT relaxed, the cheapest is K1.", "Relaxing moves the nearest atoms: 6 Si by 0.11 Å outwards on average; 3 K by 0.38 Å inwards.", "The crystal's gap in r²SCAN is 1.60 eV, and the vacancy leaves 1.0 empty states about 0.1 eV above the valence band.", "A learned potential (PET-OMat) gave DFT its first guess, and found no other low minimum by pushing the atoms around this vacancy. From the undistorted crystal, DFT reached the same energy. K2 doesn't count, since on relaxing a neighbour moves into the vacancy."]}, "run_times": {"this_property": ["The learned potential PET-OMat, relaxations of a supercell with a vacancy (63 atoms, 2 defect positions): 87 s on 16 vCPUs (AMD EPYC).", "r²SCAN relaxation in a fixed cell, 7 runs (4 k-points): from 15 s (64 atoms, 5 steps) to 30 s (63 atoms, spin-polarised, 2 steps) on 16 vCPUs (AMD EPYC), summing to 2.4 min.", "r²SCAN single point, 9 runs (63 atoms, spin-polarised): from 16 s (4 k-points) to 66 s (3×3×3 k-mesh) on 16 vCPUs (AMD EPYC), summing to 5.0 min.", "r²SCAN single point (64 atoms, 4 k-points): 30 s on 4 vCPUs (AMD EPYC).", "Together these used 2.4 vCPU-hours.", "Its runs, timed or not, include those on the perfect crystal, but not any shared ones behind its element's energy."]}}